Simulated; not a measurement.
{"molecule": "FeF2", "what": "The cross section and rate for the ionisation of iron difluoride by electrons, with its polarisability, in the gas", "formula": "F2Fe", "about": "Each species is calculated as one molecule in vacuum, in its lowest form found. Molecules are chosen to fill series, and some have never been made.", "series": ["The ions of MF2, in the gas", "The ions of FeX2, in the gas", "The ions of FeFₙ, in the gas", "The ions of FeF2(CO)ₙ, in the gas"], "method": {"structure": "The lowest form found of the neutral, a quintet, from starts that the learned potential OrbMol-v2 proposed. It was relaxed in ωB97X-D3(BJ), in PySCF.", "cross_section": "The binary-encounter-Bethe (BEB) model of Kim and Rudd (Phys. Rev. A 50, 3954), a formula with no fitted constant, on the binding and kinetic energies of Hartree–Fock orbitals from PySCF 2.15.1. Those are in def2-TZVP. The level with the largest share (100%) of the orbital that ωB97X-D3(BJ)'s ion lacks is moved to ωB97M-V's vertical ionisation energy, as is any that lies above that, and the others keep Hartree–Fock's energies, which are often too deep. The rates depend strongly on those levels, so they're rougher than the peak. It's the total over all the ions that a collision gives, but leaves out excitation followed by autoionisation. Orbitals of like energies are listed together. Atoms beyond Ne have that basis uncontracted, and SBKJC core potentials, after Huo and Kim (Chem. Phys. Lett. 319, 576). Ionisation from those cores is left out.", "on_G₀W₀'s_levels": "The same sum, on ωB97X-D3(BJ)'s orbitals in that basis, with their binding energies from PySCF's G₀W₀ (density-fitted, by analytic continuation), and with no level moved. Each estimates a band of the photoelectron spectrum, without spin–orbit coupling, though beyond about 20 eV a real band often breaks up into satellites. Levels that DFT puts deeper than 40 eV only keep DFT's energies, and are marked so. A level's make-up is Löwdin's, in the free atoms' orbitals. Each spin has levels of its own, which only roughly stand for the ion's multiplets.", "dipole_and_polarisability": "ωB97M-V without its VV10 term, in PySCF, with all electrons in x2c-TZVPPall and diffuse functions. The polarisability is the electronic part alone, from the dipole in small static fields."}, "checks_against_measurements": ["On 1 measured peak cross section of a transition metal's compound, BEB on Hartree–Fock's levels is off by 0.30 Å² (2.0%), but that is too few to judge. BEB on G₀W₀'s levels is off by 9.7%.", "The rates, and the cross sections away from the peak, aren't checked.", "On 23 measured first photoelectron bands of transition metals' compounds (mostly closed shells), G₀W₀ is off by a mean of 0.25 eV (2.6%) and at most 0.7 eV, which passes the limit of 5% that was set beforehand. Their deeper levels aren't checked.", "On 16 measured polarisabilities (of hydrides, halides, three metallocenes and OsO4), ωB97M-V is off by a mean of 0.31 Å³ (3.6%), which passes the limit of 6% that was set beforehand, as do its trends. It had no case like this one, so this counts as unchecked."], "vertical_ionisation_energy_eV": {"ωB97M-V": 11.14, "PBE0-D3(BJ)": 10.93, "r²SCAN-D4": 10.56, "B2GP-PLYP-D3(BJ)": 11.13, "CCSD(T)": 10.89}, "Hartree–Fock_orbitals_[binding_eV,kinetic_eV,electrons]": [[13.8, 181.7, 1, "moved to the ionisation energy"], [14.8, 117.1, 1], [15.2, 112.3, 2], [15.9, 79.6, 4], [16.2, 82.7, 4], [17.6, 81.9, 1], [17.6, 193.6, 1], [18.9, 196.7, 1], [20.4, 177.3, 2], [20.6, 150.0, 1], [40.7, 105.7, 4], [68.5, 101.3, 1], [70.3, 102.8, 2], [81.4, 104.7, 2], [83.5, 106.4, 1], [111.1, 55.7, 1], [121.6, 56.8, 1], [713.5, 1013.4, 4]], "BEB_cross_section_Å²": {"12 eV": 0.0116, "15 eV": 0.0573, "20 eV": 0.707, "30 eV": 2.17, "50 eV": 3.76, "70 eV": 4.46, "100 eV": 4.87, "200 eV": 4.67, "500 eV": 3.25, "1000 eV": 2.13}, "its_peak": {"eV": 125, "Å²": 4.94}, "BEB_rate_coefficient_for_Maxwellian_electrons_m³_per_s": {"kT = 2 eV": {"value": 1.7e-17, "with_the_methods'_highest_and_lowest_ionisation_energies": [1.7e-17, 2.1e-17]}, "kT = 3 eV": {"value": 2.5e-16, "with_the_methods'_highest_and_lowest_ionisation_energies": [2.5e-16, 2.7e-16]}, "kT = 5 eV": {"value": 2.7e-15, "with_the_methods'_highest_and_lowest_ionisation_energies": [2.7e-15, 2.8e-15]}, "kT = 10 eV": {"value": 2.1e-14, "with_the_methods'_highest_and_lowest_ionisation_energies": [2.1e-14, 2.1e-14]}}, "on_G₀W₀'s_levels": {"G₀W₀_levels_[binding_eV,kinetic_eV,electrons,make-up]": [[10.7, 183.7, 1, "100% Fe 3d"], [12.5, 130.8, 1, "46% Fe 3d, 30% F 2p"], [12.8, 147.8, 2, "64% F 2p, 35% Fe 3d"], [13.5, 192.7, 1, "100% Fe 3d"], [14.1, 80.8, 2, "98% F 2p"], [14.5, 83.2, 5, "95% F 2p"], [14.5, 196.3, 1, "100% Fe 3d"], [14.8, 86.8, 1, "98% F 2p"], [16.0, 87.5, 1, "84% F 2p"], [16.3, 142.9, 2, "65% Fe 3d, 35% F 2p"], [17.1, 124.4, 1, "55% F 2p, 40% Fe 3d"], [35.5, 107.6, 3, "96% F 2s"], [35.9, 106.0, 1, "90% F 2s"], [62.8, 102.4, 3, "100% Fe 3p", "DFT's"], [67.7, 104.3, 2, "100% Fe 3p", "DFT's"], [69.1, 104.9, 1, "99% Fe 3p", "DFT's"], [98.3, 55.6, 1, "100% Fe 3s", "DFT's"], [103.3, 56.4, 1, "100% Fe 3s", "DFT's"], [672.5, 1012.9, 4, "100% F 1s", "DFT's"]], "BEB_cross_section_Å²": {"12 eV": 0.019, "15 eV": 0.239, "20 eV": 1.32, "30 eV": 3.04, "50 eV": 4.81, "70 eV": 5.57, "100 eV": 5.98, "200 eV": 5.63, "500 eV": 3.88, "1000 eV": 2.52}, "its_peak": {"eV": 118, "Å²": 6.03}, "BEB_rate_coefficient_for_Maxwellian_electrons_m³_per_s": {"kT = 2 eV": 4.1e-17, "kT = 3 eV": 5e-16, "kT = 5 eV": 4.5e-15, "kT = 10 eV": 2.9e-14}, "agreement": "Its first level, at 10.72 eV, is 4% below ωB97M-V's vertical ionisation energy. Its peak is 22% above that on Hartree–Fock's levels, and its rate at kT = 3 eV is 101% above theirs."}, "in_ωB97M-V": {"dipole_moment_D": 0.0, "mean_polarisability_Å³": 3.43}, "atoms_in_ωB97X-D3(BJ)_Å": "Fe 0.000 0.000 0.000; F -1.446 0.434 0.907; F 1.446 -0.434 -0.907", "run_times": ["ωB97X-D3(BJ) relaxations of a neutral species, with its vibrations, and its single points in four functionals and with spin–orbit coupling, and its ions at that structure, its Hartree–Fock orbitals and its dipole in small fields, in PySCF (3 atoms): 291 s on 4 vCPUs (AMD EPYC).", "ωB97X-D3(BJ) single points of a neutral and its cation, with the neutral's Hartree–Fock orbitals and G0W0 levels, in PySCF (3 atoms): 21 s on 4 vCPUs (AMD EPYC)."]}